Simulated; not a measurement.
{"formula": "KAl3(SO4)2(OH)6", "space_group": "R-3m", "property": "relaxed structure and ground state", "method": {"name": "LAK", "program": "VASP 6.6.1", "in_general": "The crystal is relaxed with density functional theory in VASP, a plane-wave PAW code, using LAK, a meta-GGA functional, with spin. DFT starts from a learned potential's guess (PET-MAD or PET-OMat) where that lies near the starting structure, and from the starting structure too where the guess goes far. A few collinear magnetic orders are tried wherever a moment survives, and the relaxation keeps the starting symmetry unless such an order lowers it. All this is at 0 K, for perfectly ordered crystals, without zero-point energy, spin–orbit coupling, a Hubbard U or long-range dispersion forces. VASP gives the energies, forces and stresses, and our own optimiser moves the atoms and the cell, with the stress corrected for the finite cutoff."}, "structure": {"cell": {"a": 6.997, "c": 17.224}, "sites": [["K", "3a", 0, 0, 0], ["Al", "9d", 0.5, 0, 0.5], ["H", "18h", 0.1372, 0.8628, 0.5536], ["S", "6c", 0, 0, 0.304], ["O", "6c", 0, 0, 0.3886], ["O", "18h", 0.1152, 0.8848, 0.7256], ["O", "18h", 0.126, 0.874, 0.14]], "relaxed_in": "LAK", "starting_structure": "a measured one from the Crystallography Open Database", "before_relaxation": {"space_group": "R-3m", "cell": {"a": 7.02, "c": 17.223}, "sites": [["K", "3a", 0, 0, 0], ["Al", "9d", 0.5, 0, 0.5], ["H", "18h", 0.1593, 0.8407, 0.5467], ["S", "6c", 0, 0, 0.3029], ["O", "6c", 0, 0, 0.3871], ["O", "18h", 0.1155, 0.8845, 0.7266], ["O", "18h", 0.1259, 0.8741, 0.1426]]}}, "values": {"volume_Å3_per_atom": 9.36, "density_g_per_cm3": 2.83, "formation_energy_eV_per_atom": -2.019, "band_gap_eV": 6.5, "least_direct_gap_eV": 6.98, "magnetic_order": "none"}, "measured": ["Measured at an unlisted temperature: a = 7.020 Å and c = 17.223 Å (Neues Jahrbuch für Mineralogie, Monatshefte, page 406, 1976; COD 9009284). The relaxed volume is 0.7% smaller. In the measured cell, the relaxed fractional coordinates put every atom but H within 0.05 Å of its measured place, and every H within 0.30 Å. A measured place of H is often rough, above all where it was found with X-rays, which hardly see H and put it too near the atom that it is bonded to."], "notes_on_the_results": {"notes": ["Relaxed KAl₃(SO₄)₂(OH)₆: space group R-3m, 26 atoms in the primitive cell, 9.36 Å³ per atom, 2.83 g/cm³", "Neighbours: K has 12 O (6 at 2.83 and 6 at 2.85 Å) [distorted KO₁₂ icosahedron]. Al has 6 O (4 at 1.88 and 2 at 1.96 Å) [AlO₆ octahedron]. H has 1 O at 0.97 Å, and faces 1 O at 1.94 Å (O–H···O 178°). S has 4 O (1 at 1.46 and 3 at 1.49 Å). O1 has 1 S at 1.46 Å. O2 has 1 S at 1.49 Å, 1 Al at 1.96 Å (S–O–Al 129°) and 1 K at 2.83 Å. O3 has 1 H at 0.97 Å, 2 Al at 1.88 Å (Al–O–Al 137°) and 1 K at 2.85 Å. The shortest Al–Al distance is 3.50 Å and K–Al 3.51 Å.", "DFT ends in this structure both from the starting structure and from a learned potential's guess.", "Formation energy: −2.019 eV per atom, from bcc K (space group Im-3m), fcc Al (space group Fm-3m), H₂ molecules, orthorhombic S₈ (space group Fddd) and O₂ molecules.", "Magnetism: no moments survive from a start with parallel spins.", "Band gap (LAK): 6.50 eV, indirect, from the zone-boundary point k = (0.5, 0, 0.5) to Γ. The least direct gap is 6.98 eV, at Γ. Here k is in the reciprocal axes of the conventional cell."]}, "run_times": {"this_calculation": ["VASP, LAK single point, 3 runs (26 atoms): from 5.0 min (3×3×3 k-mesh, spin-polarised, light settings) to 5.6 min (108 k-points) on 4 vCPUs (AMD EPYC), summing to 16 min.", "The learned potential PET-OMat, finite-difference Hessian to precondition DFT's relaxation, 2 runs (26 atoms): 11 to 19 s each on 4 vCPUs (Intel Xeon).", "VASP, LAK relaxation (26 atoms, 3×3×3 k-mesh, 3 steps): 1.9 min on 16 vCPUs (Intel Xeon).", "VASP, LAK relaxation (26 atoms, 16 k-points, 13 steps): 21 min on 4 vCPUs (AMD EPYC).", "VASP, LAK single point with band energies (26 atoms, 50 k-points, bands at 41 k-points): 3.8 min on 16 vCPUs (Intel Xeon).", "Together these used 4.0 vCPU-hours."]}}